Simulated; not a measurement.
{"formula": "AgGaAl4S8", "space_group": "P-42m", "property": "lattice thermal conductivity", "of": {"temperature_K": 300}, "method": {"name": "the phonons' Boltzmann equation with three-phonon, four-phonon and isotope scattering, and wave-like tunnelling between branches, on forces from r²SCAN", "program": "The DFT code, phono3py 4.13 and FourPhonon 1.3, with our own scripts for the force constants", "known_error": "In our test of r²SCAN near 300 K on 44 crystals that are bonded in three dimensions, it lay typically 13% above single crystals' measured values and 50% above polycrystals', and one in ten was off by a factor of 2."}, "notes": ["Ga and Al are ordered here on sites with like surroundings, over which a real sample may mix them at random. The conductivity is the ordered model's. Scattering by disorder is left out, so the disordered alloy's may be several times lower, above all where it mixes unlike masses.", "The conductivity is a mean over directions, for the perfect lattice as it is at 0 K, whether or not that survives to this temperature.", "The force constants were fitted to the forces in 100 randomly displaced supercells, with Born charges found by perturbation theory with r²SCAN.", "The strongest bonds set the cubic forces' share, which says little of a loosely held atom.", "The carriers' medians are weighted by the heat that each mode carries, and that of the free path needn't be the product of the other two. These medians follow whichever modes still carry the heat, so more scattering can raise them.", "Branches are counted from the lowest at each wavevector.", "The phonons' mesh has 605 wavevectors, and a listed mode's share of the heat is that of all its equivalent wavevectors together. The modes nearest Γ also stand for the longer waves that the mesh misses, so their shares, and those of the lowest frequencies, depend on the mesh.", "Tunnelling between branches is in the conductivity, and is left out of the shares of the heat and of the medians.", "An element's sites are numbered in the order in which the structure lists them.", "Wavevectors q are in the reciprocal axes of the conventional cell.", "The remaining notes are on the crystal's structure and ground state.", "r²SCAN puts Cu's and Ag's filled d levels too high, so such a compound's gap is typically 0.6 to 1.1 eV too narrow, and can close."], "caution": "Some of these results are doubtful; see the notes after them.", "values": {"conductivity_W_per_m_K": 3.5, "conductivity_by_axis_W_per_m_K": null, "isotopically_pure_conductivity_W_per_m_K": 3.6, "conductivity_in_100_nm_grains_W_per_m_K": 2.6, "frequency_below_which_heat_is_carried_in_100_nm_grains_cm-1": {"50%": 106, "90%": 310}, "percent_of_heat_by_the_lowest_three_branches_in_100_nm_grains": 23, "lattice_thermal_diffusivity_mm2_per_s": 2.2, "isochoric_heat_capacity_MJ_per_m3_K": 1.64, "heat_carriers": {"median_free_path_nm": 17, "median_speed_km_per_s": 2.1, "median_lifetime_ps": 8.3, "percent_of_heat_capacity_that_carries_half_the_heat": 2.4}, "frequency_below_which_heat_is_carried_cm-1": {"50%": 77, "90%": 218}, "percent_of_heat_by_frequency_cm-1": {"0 to 50": 38, "50 to 100": 20, "100 to 150": 24, "150 to 200": 7, "200 to 250": 1, "250 to 300": 1, "300 to 350": 3, "350 to 400": 2, "over 400": 4}, "percent_of_heat_by_branch": {"1": 18, "2": 12, "3": 9, "4": 9, "5": 4, "6": 5, "7 to 42": 42}, "modes_that_carry_the_most_heat": [{"branch": 1, "at": "q = (1/11, 0, 0)", "equivalent_wavevectors": 4, "frequency_cm-1": 15, "speed_km_per_s": 2.6, "lifetime_ps": 190, "percent_of_heat": 6.6}, {"branch": 2, "at": "q = (1/11, 0, 0)", "equivalent_wavevectors": 4, "frequency_cm-1": 23, "speed_km_per_s": 3.5, "lifetime_ps": 44, "percent_of_heat": 2.7}, {"branch": 1, "at": "q = (1/11, 0, 1/5)", "equivalent_wavevectors": 8, "frequency_cm-1": 19, "speed_km_per_s": 2.1, "lifetime_ps": 68, "percent_of_heat": 2.6}, {"branch": 3, "at": "q = (0, 0, 1/5)", "equivalent_wavevectors": 2, "frequency_cm-1": 25, "speed_km_per_s": 4.1, "lifetime_ps": 54, "percent_of_heat": 2.4}, {"branch": 2, "at": "q = (1/11, 1/11, 0)", "equivalent_wavevectors": 4, "frequency_cm-1": 25, "speed_km_per_s": 3.1, "lifetime_ps": 56, "percent_of_heat": 2.4}, {"branch": 3, "at": "q = (1/11, 0, 0)", "equivalent_wavevectors": 4, "frequency_cm-1": 28, "speed_km_per_s": 4.2, "lifetime_ps": 26, "percent_of_heat": 2.3}, {"branch": 1, "at": "q = (0, 0, 1/5)", "equivalent_wavevectors": 2, "frequency_cm-1": 13, "speed_km_per_s": 2.0, "lifetime_ps": 190, "percent_of_heat": 2.0}, {"branch": 2, "at": "q = (0, 0, 1/5)", "equivalent_wavevectors": 2, "frequency_cm-1": 13, "speed_km_per_s": 2.0, "lifetime_ps": 190, "percent_of_heat": 2.0}], "heat_capacity_weighted_anharmonic_linewidth_percent_of_frequency": 1.7, "cubic_forces_at_classical_thermal_displacements_percent_of_harmonic": 17, "four_phonon_percent_of_heat_carrying_phonons_scattering": 14, "tunnelling_percent_of_conductivity": 6}, "structure": {"cell": {"a": 5.198, "c": 11.251}, "sites": [["Ag", "1a", 0, 0, 0], ["Ga", "1b", 0.5, 0.5, 0.5], ["Al", "4m", 0, 0.5, 0.2605], ["S", "4n", 0.2408, 0.2408, 0.3871], ["S", "4n", 0.2595, 0.2595, 0.8501]], "relaxed_in": "r²SCAN", "starting_structure": "a calculated one, made by putting other elements into a structure from the Materials Project or the Crystallography Open Database and relaxing it with the learned potential PET-OMat"}, "ground_state": {"method": "r²SCAN", "program": "dft", "energy_above_hull_meV_per_atom": 16, "magnetic_order": "none"}, "notes_on_the_results": {"notes": ["The values by direction aren't settled, since the mesh of phonons is too coarse for them.", "The conductivity would be 18% higher without four-phonon scattering, and 1% lower in the relaxation-time approximation.", "Our own correction for the longest sound waves, which phono3py's mesh samples poorly, gives 11% of the conductivity.", "The grains' walls are taken to scatter every phonon. The conductivity in grains includes 0.22 W/(m K) of tunnelling, which was calculated again with the walls' scattering added to the modes' widths.", "Tunnelling isn't calculated again for the mean values without four-phonon scattering and with one isotope of each element, but is held at 0.22 W/(m K).", "By the fitted force constants, the lowest optical mode at Γ is 50 cm⁻¹, moving the atoms mostly perpendicular to c, with 65% of its kinetic energy on Ag and 20% on S (13% on S2); and the lowest mode of the waves that double the cell, at Z, is 24 cm⁻¹, moving the atoms mostly perpendicular to c, with 42% of its kinetic energy on S (22% on S1 and 19% on S2), 28% on Ag, 17% on Al and 13% on Ga. Under 40 cm⁻¹ the fit can be off by tens of cm⁻¹, and can hide a weak instability. A mode can be low because its atoms are heavy, so these shares needn't show which atom is held most loosely.", "A separate calculation of its harmonic spectrum, by frozen waves, found no imaginary mode at its own wavevectors."]}, "run_times": {"this_property": ["Drawing of randomly displaced supercells: 2 s on 4 vCPUs (AMD EPYC).", "r²SCAN single point, 33 runs: from 5 s (42 atoms, 16 k-points) to 36 s (70 atoms, 2×2×2 k-mesh) on 16 vCPUs, summing to 7.5 min.", "r²SCAN single point, 70 runs: from 12 s (42 atoms, 8 k-points) to 2.2 min (70 atoms, 6 k-points) on 4 vCPUs, summing to 44 min.", "r²SCAN single point (56 atoms, 2×2×2 k-mesh): 3 s on one H100 GPU.", "r²SCAN DFPT permittivity and Born charges with their ground state (14 atoms, 64 k-points, further k-points of its own for the field's response): 49 s on 4 vCPUs (Intel Xeon 6975P-C).", "phono3py and FourPhonon, phonon Boltzmann transport with three-phonon scattering and randomly sampled four-phonon processes, after a fit of force constants to given forces (14 atoms, 605 three-phonon q-points): 3.2 min on 16 vCPUs (Intel Xeon).", "Together these used 5.9 vCPU-hours and 3 s of an H100."]}}